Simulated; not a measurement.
{"subject": "A step of wet etching: the Si–O bond of SiF₃–OGe(OH)₃, attacked in water by HF with H₃O⁺, with 3 further water molecules", "context": "The cluster is a free molecule that stands for one site of SiGe's oxide, with no lattice to hold it. The etchant is met in acidified HF. Clusters and etchants are crossed systematically, so this needn't be a workable etch, and one step's rate isn't a film's etch rate.", "cluster_smiles": "[OH][Ge]([OH])([OH])[O:2][Si:1](F)(F)F", "etchant_smiles": "[FH:3].[OH3+]", "numbered_atoms": "1 is the centre, 2 leaves it, and 3 or an atom like it attacks. Protons on N, O, S and halogens are free to move, so the names are of the starting forms.", "total_charge": 1, "method": {"search": "A learned potential (OrbMol-v2), with a correction for the solvent that we fitted to DFT, searched at random for the complexes, intermediates and saddles, with protons passing directly or by way of the other molecules. It kept only paths on which the named etchant breaks the named bond, though a water may bind the centre too, and which leave the cluster's other bonds whole. So an attack by another of the molecules, on another bond or on a capping group may be faster. Most of that search ran on a quicker network that we taught to copy the potential, which then refined the lowest. All structures are closed shells, so no path by way of radicals, or of the solid's own electrons and holes, was searched.", "structures_and_vibrations": "B3LYP-D4 in PySCF, in a C-PCM continuum of water with SMD's radii (but at least 2 Å for metals), then converged the lowest candidates, followed each saddle downhill to both its ends by relaxations in short steps, and gave the vibrations, by differences of its forces. Its basis is def2-SVP on H to F, and def2-TZVP on heavier atoms without the main groups' f functions, with diffuse functions on N, chalcogens and halogens. Every structure, vibration and energy here is from DFT or beyond. ", "energies": "Final energies are single points by PySCF, in the def2-TZVPD basis with density fitting, in SMD's continuum of water at 25 °C, with SMD18's radii for Br and I and at least 2 Å for each metal. Elements past Kr have def2's scalar-relativistic core potentials, and there is no other relativity, no spin–orbit coupling and no counterpoise correction. The second continuum is C-PCM, with 1.2 times the van der Waals radii (1.32 Å for H, and at least 2.4 Å for metals) and no surface tensions. The values in a vacuum are on the same structures. There most ions with two or more negative charges don't bind their last electrons, which only the basis holds in. CCSD(T) is a composite estimate of its basis limit in a vacuum, with ωB97M-V's solvation energy added: Hartree–Fock in quadruple zeta, MP2's correlation extrapolated from triple and quadruple zeta (both by PySCF), and Psi4's DLPNO-CCSD(T) less its local MP2 in triple zeta, with its normal cut-offs, but for a tight one on pairs and looser ones on triples. The bases are jun-cc-pV(n+d)Z for H, B to F and Al to Cl, cc-pwCVnZ for the d block, and aug-cc-pwCVnZ less its highest diffuse shell for the heavier p block, with core potentials from Cu on. The d block's outer cores and the heavier p block's d shells are correlated, and other cores are frozen. On 14 small reactions of ours, the local approximation was 0.014 eV (0.6% of their mean size) from canonical CCSD(T) on average, and at most 0.04 eV (3%), and bound every complex a little too weakly.", "charges_and_bond_orders": "Charges, Wiberg's bond orders (both in intrinsic atomic orbitals) and frontier levels are ωB97M-V's in SMD. Atoms are numbered by their lines in that point's own structure, and angles are in degrees.", "free_energies": "A free energy adds to each method's energy the zero-point and thermal terms of a rigid rotor and harmonic oscillator, with Grimme's free-rotor entropy for soft modes, at 1 mol/L. Each state is the lowest arrangement that was found for it, with no symmetry number or entropy of conformers, so values are for one bond. Changes of conformer and of hydrogen bonds, the moves of protons away from an intermediate's centre or within the reactants' and products' complexes, and a metal's uptake of water are all taken to be fast.", "barriers_and_rates": "The barrier is the largest rise in free energy along the path, from the separate reactants, their complex, or any intermediate that is reached before that rise's top. B3LYP-D4, with estimated thermal terms, judges which minima off the path are so reached. But where such a minimum seemed deep enough to raise the barrier, and its way in lay within about 30 kJ/mol of that top, ωB97M-V at 25 °C settles it for all methods. Every method's barrier is along the path that is lowest by ωB97M-V, which needn't be its own lowest. Rates are Eyring's, with no tunnelling or recrossing. The continuum is that of pure water at 25 °C at every temperature, which is a rough stand-in for a hot or concentrated bath, and its own entropy is counted in the energy. Bringing molecules together costs a gas's entropy here, so a barrier from the separate reactants probably grows too fast with temperature, by roughly 15 kJ/mol in 100 K, and these rates give no reliable activation energy."}, "known_errors": "These calculations missed their check against measurements, in every method. On 31 measured rates of molecules in water, ωB97M-V's barriers are 13 kJ/mol (17%) off on average, which is over a hundredfold in rate. It orders 49 of 53 clearly different pairs of molecules' rates rightly, but its differences are about as far off as the measured ones are large. Against 19 etch rates of Si, Ge and their compounds, each taken as one site's barrier, it's 27 kJ/mol (30%) off, and orders only 16 of 21 clear pairs rightly, so it doesn't predict selectivities. Its 22 activation energies are 30 kJ/mol (51%) too low on average. No molecule tested an oxidation, fluoride's attack on Si, or any bond of Si or Ge but Si–O, and nothing tested HfO₂, ZrO₂, a low-k film or any III–V compound but AlN. For Si–O bonds, ωB97M-V's barriers are 13 kJ/mol (19%) too high on average for four methylsiloxanes with H₃O⁺ and OH⁻, but 30 (30%) too low against six etch rates of silica. In our own tests, three new searches in place of the one, with an earlier and less thorough way of following them up, moved 102 barriers by 4 kJ/mol (6%) on average, 13 of them by over 10, and by at most 26. Converging and vibrating the structures again in a triple-zeta basis on every atom moved 21 smaller cases' barriers by 1.2 kJ/mol (1.4%) on average, and by at most 4. The forces leave out the grid's response. Adding it, on a finer grid, moved 34 structures' free energies by 0.3 kJ/mol on average (0.4% of a typical barrier), and by at most 3.", "separate_reactants": {"about": "The zero of every level is the cluster alone at 1 mol/L, and the etchant together with its waters at 1 mol/L, each in the continuum. That leaves out the coming together of HF and H₃O⁺ from a dilute bath, whose free energy is +21 kJ/mol by ωB97M-V at 1 mol/L, from three waters round each.", "cluster": {"centre": "Si6", "centre's_charge": 2.15, "centre's_neighbours": [{"atoms": "Si6–O5", "group": "O(Ge), which leaves", "length_ang": 1.58, "bond_order": 0.82, "charge": -0.99, "hydrogen_bonds_accepted": 0}, {"atoms": "Si6–F7", "group": "F", "length_ang": 1.585, "bond_order": 0.66, "charge": -0.57, "hydrogen_bonds_accepted": 0, "angle_from_the_leaving_atom": 110}, {"atoms": "Si6–F8", "group": "F", "length_ang": 1.587, "bond_order": 0.66, "charge": -0.57, "hydrogen_bonds_accepted": 0, "angle_from_the_leaving_atom": 113}, {"atoms": "Si6–F9", "group": "F", "length_ang": 1.586, "bond_order": 0.66, "charge": -0.57, "hydrogen_bonds_accepted": 0, "angle_from_the_leaving_atom": 113}], "highest_filled_eV": -11.85, "lowest_empty_eV": 0.317}, "etchant_with_its_waters": {"molecules": "HF + H₃O⁺ + 3 H₂O", "highest_filled_eV": -12.274, "imaginary_modes_counted_as_real_per_cm": ["30i"]}}, "mechanism": "associative: the centre takes a new group, and the bond breaks afterwards", "lowest_path_found": [{"point": "the reactants' complex", "molecules": "GeSiH₃O₄F₃ + HF + H₃O⁺ + 3 H₂O", "free_energy_at_25_C_kJ_per_mol": {"ωB97M-V": 20.5, "PBE0-D3(BJ)": 18.6, "r²SCAN-D4": 17.1, "LC-ωPBE-D3(BJ)": 21.4, "ωB97M-V in C-PCM": 28.8}, "energy_without_thermal_terms_by_ωB97M-V_kJ_per_mol": -48.0, "centre": "Si6", "centre's_charge": 2.13, "centre's_neighbours": [{"atoms": "Si6–O5", "group": "O(Ge), which leaves", "length_ang": 1.57, "bond_order": 0.82, "charge": -0.98, "hydrogen_bonds_accepted": 0}, {"atoms": "Si6–F7", "group": "F", "length_ang": 1.59, "bond_order": 0.66, "charge": -0.57, "hydrogen_bonds_accepted": 0, "angle_from_the_leaving_atom": 112}, {"atoms": "Si6–F8", "group": "F", "length_ang": 1.585, "bond_order": 0.66, "charge": -0.57, "hydrogen_bonds_accepted": 0, "angle_from_the_leaving_atom": 112}, {"atoms": "Si6–F9", "group": "F", "length_ang": 1.586, "bond_order": 0.66, "charge": -0.57, "hydrogen_bonds_accepted": 0, "angle_from_the_leaving_atom": 114}]}, {"point": "saddle 1", "what": "Between the two ends of its descents, Si6–F10 forms and H18 moves from F10 to O12.", "unstable_mode_per_cm": "93i", "that_mode_mostly_changes": ["Si6–F10"], "free_energy_at_25_C_kJ_per_mol": {"ωB97M-V": 37.9, "PBE0-D3(BJ)": 38.7, "r²SCAN-D4": 33.3, "LC-ωPBE-D3(BJ)": 42.4, "ωB97M-V in C-PCM": 49.9}, "energy_without_thermal_terms_by_ωB97M-V_kJ_per_mol": -39.4, "centre": "Si6", "centre's_charge": 2.09, "centre's_neighbours": [{"atoms": "Si6–O5", "group": "O(Ge), which leaves", "length_ang": 1.597, "bond_order": 0.77, "charge": -0.97, "hydrogen_bonds_accepted": 0}, {"atoms": "Si6–F7", "group": "F", "length_ang": 1.588, "bond_order": 0.66, "charge": -0.57, "hydrogen_bonds_accepted": 0, "angle_from_the_leaving_atom": 116}, {"atoms": "Si6–F8", "group": "F", "length_ang": 1.591, "bond_order": 0.65, "charge": -0.57, "hydrogen_bonds_accepted": 0, "angle_from_the_leaving_atom": 118}, {"atoms": "Si6–F9", "group": "F", "length_ang": 1.614, "bond_order": 0.61, "charge": -0.59, "hydrogen_bonds_accepted": 0, "angle_from_the_leaving_atom": 105}, {"atoms": "Si6–F10", "group": "F", "length_ang": 2.373, "bond_order": 0.16, "charge": -0.61, "hydrogen_bonds_accepted": 2, "angle_from_the_leaving_atom": 82}], "other_changing_bonds": [{"atoms": "F10–H18", "length_ang": 1.303, "bond_order": 0.28}, {"atoms": "O12–H18", "length_ang": 1.087, "bond_order": 0.55}]}, {"point": "intermediate 1", "what": "an adduct", "molecules": "GeSiH₃O₄F₄⁻ + 2 H₃O⁺ + 2 H₂O", "free_energy_at_25_C_kJ_per_mol": {"ωB97M-V": 9.8, "PBE0-D3(BJ)": 14.8, "r²SCAN-D4": 9.5, "LC-ωPBE-D3(BJ)": 16.7, "ωB97M-V in C-PCM": 37.6}, "energy_without_thermal_terms_by_ωB97M-V_kJ_per_mol": -81.6, "centre": "Si6", "centre's_charge": 2.05, "centre's_neighbours": [{"atoms": "Si6–O5", "group": "O(Ge), which leaves", "length_ang": 1.65, "bond_order": 0.7, "charge": -0.98, "hydrogen_bonds_accepted": 0}, {"atoms": "Si6–F7", "group": "F", "length_ang": 1.624, "bond_order": 0.61, "charge": -0.59, "hydrogen_bonds_accepted": 0, "angle_from_the_leaving_atom": 122}, {"atoms": "Si6–F8", "group": "F", "length_ang": 1.686, "bond_order": 0.53, "charge": -0.63, "hydrogen_bonds_accepted": 0, "angle_from_the_leaving_atom": 93}, {"atoms": "Si6–F9", "group": "F", "length_ang": 1.641, "bond_order": 0.58, "charge": -0.58, "hydrogen_bonds_accepted": 1, "angle_from_the_leaving_atom": 121}, {"atoms": "Si6–F10", "group": "F", "length_ang": 1.725, "bond_order": 0.48, "charge": -0.6, "hydrogen_bonds_accepted": 1, "angle_from_the_leaving_atom": 89}]}, {"point": "saddle 2", "what": "Between the two ends of its descents, Si6–O11 forms.", "unstable_mode_per_cm": "42i", "that_mode_mostly_changes": ["Si6–O11"], "free_energy_at_25_C_kJ_per_mol": {"ωB97M-V": 29.7, "PBE0-D3(BJ)": 39.4, "r²SCAN-D4": 28.2, "LC-ωPBE-D3(BJ)": 37.9, "ωB97M-V in C-PCM": 57.6}, "energy_without_thermal_terms_by_ωB97M-V_kJ_per_mol": -57.2, "centre": "Si6", "centre's_charge": 2.04, "centre's_neighbours": [{"atoms": "Si6–O5", "group": "O(Ge), which leaves", "length_ang": 1.724, "bond_order": 0.59, "charge": -0.93, "hydrogen_bonds_accepted": 1}, {"atoms": "Si6–F7", "group": "F", "length_ang": 1.649, "bond_order": 0.59, "charge": -0.61, "hydrogen_bonds_accepted": 0, "angle_from_the_leaving_atom": 151}, {"atoms": "Si6–F8", "group": "F", "length_ang": 1.626, "bond_order": 0.59, "charge": -0.6, "hydrogen_bonds_accepted": 0, "angle_from_the_leaving_atom": 105}, {"atoms": "Si6–F9", "group": "F", "length_ang": 1.687, "bond_order": 0.52, "charge": -0.61, "hydrogen_bonds_accepted": 0, "angle_from_the_leaving_atom": 88}, {"atoms": "Si6–F10", "group": "F", "length_ang": 1.663, "bond_order": 0.55, "charge": -0.62, "hydrogen_bonds_accepted": 0, "angle_from_the_leaving_atom": 88}, {"atoms": "Si6–O11", "group": "OH₂", "length_ang": 2.826, "bond_order": 0.07, "charge": -0.69, "hydrogen_bonds_accepted": 1, "angle_from_the_leaving_atom": 77}]}, {"point": "intermediate 2", "what": "an adduct", "molecules": "GeSiH₅O₅F₄⁻ + 2 H₃O⁺ + H₂O", "free_energy_at_25_C_kJ_per_mol": {"ωB97M-V": 27.2, "PBE0-D3(BJ)": 39.8, "r²SCAN-D4": 27.4, "LC-ωPBE-D3(BJ)": 33.9, "ωB97M-V in C-PCM": 59.6}, "energy_without_thermal_terms_by_ωB97M-V_kJ_per_mol": -63.2, "centre": "Si6", "centre's_charge": 1.99, "centre's_neighbours": [{"atoms": "Si6–O5", "group": "O(Ge), which leaves", "length_ang": 1.783, "bond_order": 0.5, "charge": -0.91, "hydrogen_bonds_accepted": 1}, {"atoms": "Si6–F7", "group": "F", "length_ang": 1.702, "bond_order": 0.49, "charge": -0.62, "hydrogen_bonds_accepted": 0, "angle_from_the_leaving_atom": 88}, {"atoms": "Si6–F8", "group": "F", "length_ang": 1.673, "bond_order": 0.54, "charge": -0.63, "hydrogen_bonds_accepted": 0, "angle_from_the_leaving_atom": 170}, {"atoms": "Si6–F9", "group": "F", "length_ang": 1.674, "bond_order": 0.53, "charge": -0.64, "hydrogen_bonds_accepted": 0, "angle_from_the_leaving_atom": 88}, {"atoms": "Si6–F10", "group": "F", "length_ang": 1.662, "bond_order": 0.55, "charge": -0.63, "hydrogen_bonds_accepted": 0, "angle_from_the_leaving_atom": 95}, {"atoms": "Si6–O13", "group": "OH₂", "length_ang": 1.987, "bond_order": 0.34, "charge": -0.68, "hydrogen_bonds_accepted": 0, "angle_from_the_leaving_atom": 86}]}, {"point": "saddle 3", "what": "Between the two ends of its descents, H20 moves from O12 to O5.", "unstable_mode_per_cm": "496i", "that_mode_mostly_changes": ["O12–H20", "O5–H20"], "free_energy_at_25_C_kJ_per_mol": {"ωB97M-V": 15.4, "PBE0-D3(BJ)": 27.4, "r²SCAN-D4": 15.9, "LC-ωPBE-D3(BJ)": 19.4, "ωB97M-V in C-PCM": 37.3}, "energy_without_thermal_terms_by_ωB97M-V_kJ_per_mol": -63.6, "note": "By ωB97M-V, with the thermal terms, it lies under a neighbouring minimum, and so is no barrier from that side.", "centre": "Si6", "centre's_charge": 2.0, "centre's_neighbours": [{"atoms": "Si6–O5", "group": "OH(Ge), which leaves", "length_ang": 1.81, "bond_order": 0.47, "charge": -0.86, "hydrogen_bonds_accepted": 0}, {"atoms": "Si6–F7", "group": "F", "length_ang": 1.664, "bond_order": 0.54, "charge": -0.63, "hydrogen_bonds_accepted": 0, "angle_from_the_leaving_atom": 90}, {"atoms": "Si6–F8", "group": "F", "length_ang": 1.653, "bond_order": 0.56, "charge": -0.62, "hydrogen_bonds_accepted": 0, "angle_from_the_leaving_atom": 91}, {"atoms": "Si6–F9", "group": "F", "length_ang": 1.667, "bond_order": 0.55, "charge": -0.63, "hydrogen_bonds_accepted": 0, "angle_from_the_leaving_atom": 174}, {"atoms": "Si6–F10", "group": "F", "length_ang": 1.712, "bond_order": 0.48, "charge": -0.59, "hydrogen_bonds_accepted": 1, "angle_from_the_leaving_atom": 88}, {"atoms": "Si6–O11", "group": "OH₂", "length_ang": 1.956, "bond_order": 0.34, "charge": -0.66, "hydrogen_bonds_accepted": 0, "angle_from_the_leaving_atom": 86}], "other_changing_bonds": [{"atoms": "O5–H20", "length_ang": 1.2, "bond_order": 0.42}, {"atoms": "O12–H20", "length_ang": 1.217, "bond_order": 0.41}]}, {"point": "intermediate 3", "what": "an adduct", "molecules": "GeSiH₆O₅F₄ + H₃O⁺ + 2 H₂O", "free_energy_at_25_C_kJ_per_mol": {"ωB97M-V": 10.8, "PBE0-D3(BJ)": 27.0, "r²SCAN-D4": 16.3, "LC-ωPBE-D3(BJ)": 20.3, "ωB97M-V in C-PCM": 40.1}, "energy_without_thermal_terms_by_ωB97M-V_kJ_per_mol": -82.0, "centre": "Si6", "centre's_charge": 2.01, "centre's_neighbours": [{"atoms": "Si6–O5", "group": "OH(Ge), which leaves", "length_ang": 1.882, "bond_order": 0.4, "charge": -0.79, "hydrogen_bonds_accepted": 0}, {"atoms": "Si6–F7", "group": "F", "length_ang": 1.68, "bond_order": 0.51, "charge": -0.61, "hydrogen_bonds_accepted": 0, "angle_from_the_leaving_atom": 84}, {"atoms": "Si6–F8", "group": "F", "length_ang": 1.656, "bond_order": 0.56, "charge": -0.62, "hydrogen_bonds_accepted": 0, "angle_from_the_leaving_atom": 174}, {"atoms": "Si6–F9", "group": "F", "length_ang": 1.664, "bond_order": 0.54, "charge": -0.63, "hydrogen_bonds_accepted": 0, "angle_from_the_leaving_atom": 87}, {"atoms": "Si6–F10", "group": "F", "length_ang": 1.661, "bond_order": 0.55, "charge": -0.63, "hydrogen_bonds_accepted": 0, "angle_from_the_leaving_atom": 91}, {"atoms": "Si6–O13", "group": "OH₂", "length_ang": 1.909, "bond_order": 0.39, "charge": -0.69, "hydrogen_bonds_accepted": 0, "angle_from_the_leaving_atom": 87}]}, {"point": "saddle 4", "what": "Between the two ends of its descents, Si6–O5 breaks.", "unstable_mode_per_cm": "63i", "that_mode_mostly_changes": ["O5–Si6"], "free_energy_at_25_C_kJ_per_mol": {"ωB97M-V": 26.9, "PBE0-D3(BJ)": 34.0, "r²SCAN-D4": 27.3, "LC-ωPBE-D3(BJ)": 33.9, "ωB97M-V in C-PCM": 52.7}, "energy_without_thermal_terms_by_ωB97M-V_kJ_per_mol": -57.7, "centre": "Si6", "centre's_charge": 2.07, "centre's_neighbours": [{"atoms": "Si6–O5", "group": "OH(Ge), which leaves", "length_ang": 3.004, "bond_order": 0.04, "charge": -0.84, "hydrogen_bonds_accepted": 0}, {"atoms": "Si6–F7", "group": "F", "length_ang": 1.656, "bond_order": 0.56, "charge": -0.62, "hydrogen_bonds_accepted": 0, "angle_from_the_leaving_atom": 86}, {"atoms": "Si6–F8", "group": "F", "length_ang": 1.617, "bond_order": 0.61, "charge": -0.6, "hydrogen_bonds_accepted": 0, "angle_from_the_leaving_atom": 175}, {"atoms": "Si6–F9", "group": "F", "length_ang": 1.658, "bond_order": 0.56, "charge": -0.63, "hydrogen_bonds_accepted": 0, "angle_from_the_leaving_atom": 81}, {"atoms": "Si6–F10", "group": "F", "length_ang": 1.639, "bond_order": 0.59, "charge": -0.6, "hydrogen_bonds_accepted": 0, "angle_from_the_leaving_atom": 68}, {"atoms": "Si6–O13", "group": "OH₂", "length_ang": 1.754, "bond_order": 0.53, "charge": -0.7, "hydrogen_bonds_accepted": 0, "angle_from_the_leaving_atom": 76}]}, {"point": "the products' complex", "molecules": "SiHOF₄⁻ + GeH₄O₄ + 2 H₃O⁺ + H₂O", "free_energy_at_25_C_kJ_per_mol": {"ωB97M-V": 19.0, "PBE0-D3(BJ)": 20.9, "r²SCAN-D4": 17.0, "LC-ωPBE-D3(BJ)": 23.1, "ωB97M-V in C-PCM": 43.6}, "energy_without_thermal_terms_by_ωB97M-V_kJ_per_mol": -63.0, "centre": "Si6", "centre's_charge": 2.06, "centre's_neighbours": [{"atoms": "Si6–O5", "group": "OH(Ge), which leaves", "length_ang": 4.03, "bond_order": 0, "charge": -0.86, "hydrogen_bonds_accepted": 0}, {"atoms": "Si6–F7", "group": "F", "length_ang": 1.675, "bond_order": 0.54, "charge": -0.64, "hydrogen_bonds_accepted": 0}, {"atoms": "Si6–F8", "group": "F", "length_ang": 1.627, "bond_order": 0.61, "charge": -0.6, "hydrogen_bonds_accepted": 0}, {"atoms": "Si6–F9", "group": "F", "length_ang": 1.627, "bond_order": 0.61, "charge": -0.6, "hydrogen_bonds_accepted": 0}, {"atoms": "Si6–F10", "group": "F", "length_ang": 1.725, "bond_order": 0.47, "charge": -0.59, "hydrogen_bonds_accepted": 2}, {"atoms": "Si6–O13", "group": "OH", "length_ang": 1.671, "bond_order": 0.67, "charge": -0.85, "hydrogen_bonds_accepted": 1}]}], "barrier": {"at_25_C_kJ_per_mol": {"ωB97M-V": 37.9, "PBE0-D3(BJ)": 39.8, "r²SCAN-D4": 33.3, "LC-ωPBE-D3(BJ)": 42.4, "ωB97M-V in C-PCM": 59.6}, "range_over_the_methods_kJ_per_mol": 26.3, "that_range_as_percent_of_ωB97M-V's_barrier": 69, "by_ωB97M-V_it_runs": "from the separate reactants to saddle 1", "its_parts_by_ωB97M-V_kJ_per_mol": {"energy_in_a_vacuum": -6.6, "the_continuum": -32.9, "zero_point_energy": 15.4, "thermal_enthalpy": -3.2, "minus_T_times_entropy": 65.1}, "the_same_rise_by_the_structures'_B3LYP-D4_kJ_per_mol": 22.8}, "rates": [{"celsius": 25, "barrier_by_ωB97M-V_kJ_per_mol": 37.9, "log10_of_the_rate_per_second_with_1_mol_per_L_of_etchant_with_its_parts_together": {"ωB97M-V": 6.2, "PBE0-D3(BJ)": 5.8, "r²SCAN-D4": 7.0, "LC-ωPBE-D3(BJ)": 5.4, "ωB97M-V in C-PCM": 2.3}}, {"celsius": 80, "barrier_by_ωB97M-V_kJ_per_mol": 50.0, "log10_of_the_rate_per_second_with_1_mol_per_L_of_etchant_with_its_parts_together": {"ωB97M-V": 5.5, "PBE0-D3(BJ)": 5.1, "r²SCAN-D4": 6.2, "LC-ωPBE-D3(BJ)": 4.8, "ωB97M-V in C-PCM": 2.2}}], "net_reaction": {"about": "That bond's reaction with the neutral reagent, between separate molecules in the continuum with no explicit water, each at 1 mol/L but for water, which is pure. Against eight measured equilibria, ωB97M-V's net reactions are 28 kJ/mol (109%) too favourable for the four in which HF replaces a borate's OH, and 6 (47%) off on average for the rest. Against the NBS tables (Wagman et al., J. Phys. Chem. Ref. Data 11, Suppl. 2, 1982), ωB97M-V in SMD hydrates a lone HF 14 kJ/mol (43%) too weakly, and a water 4 kJ/mol (16%) too strongly, which by itself makes the side with HF too high.", "smiles": "F + [OH][Ge]([OH])([OH])[O][Si](F)(F)F >> F[Si](F)(F)F + [OH][Ge]([OH])([OH])[OH]", "free_energy_at_25_C_kJ_per_mol": {"ωB97M-V": -15.2, "PBE0-D3(BJ)": -14.6, "r²SCAN-D4": -19.8, "LC-ωPBE-D3(BJ)": -11.6, "CCSD(T)": -18.0, "ωB97M-V in C-PCM": -12.3}, "energy_without_thermal_terms_by_ωB97M-V_kJ_per_mol": -7.1}, "other_saddles_or_held_points": {"about": "These are the structures' own B3LYP-D4 energies, with no thermal terms, above the reactants' complex. None is on the paths above.", "list": [{"between": ["intermediate 3", "an adduct"], "is_a_saddle": true, "energy_kJ_per_mol": 11.7, "changing_bonds_ang": ["O–H 1.25", "O–H 1.18"]}, {"between": ["the products' complex", "an adduct"], "is_a_saddle": true, "energy_kJ_per_mol": 26.5, "changing_bonds_ang": ["O–Si 2.36"]}]}, "starts_in_the_search": 9874, "series": ["SiF₃ bound to a glass's dopant through O, in which what changes is the group that leaves", "SiF₃–OGe(OH)₃ with each etchant"], "structures_ang": {"the separate cluster": ["O -0.639 -1.499 -1.902", "Ge 0.127 -1.012 -0.395", "O -0.055 -2.439 0.616", "O 1.752 -0.330 -0.516", "O -0.787 0.347 0.323", "Si -0.671 1.840 0.829", "F -2.100 2.400 1.221", "F -0.073 2.823 -0.263", "F 0.247 1.987 2.114", "H -0.573 -0.823 -2.597", "H 0.378 -2.349 1.482", "H 2.395 -0.945 -0.910"], "the reactants' complex": ["O 0.134 -1.425 1.451", "Ge -0.869 0.017 1.546", "O -2.232 -0.455 2.554", "O -0.023 1.501 2.012", "O -1.406 0.457 -0.082", "Si -2.369 0.682 -1.302", "F -3.654 1.526 -0.895", "F -1.666 1.499 -2.463", "F -2.923 -0.663 -1.931", "F 0.122 -0.988 -2.391", "O 2.700 -0.825 0.822", "O -0.301 -2.764 -0.873", "O 1.066 2.664 -0.251", "O 1.898 0.519 -1.280", "H 1.093 -1.219 1.287", "H -2.880 0.260 2.680", "H 0.421 1.456 2.875", "H -0.089 -1.795 -1.727", "H 3.177 -0.274 1.465", "H 1.505 1.412 -0.902", "H 3.281 -1.584 0.646", "H -1.218 -3.076 -0.937", "H -0.207 -2.366 0.033", "H 0.346 3.095 -0.739", "H 0.672 2.380 0.606", "H 1.173 -0.025 -1.711", "H 2.248 -0.010 -0.492"], "saddle 1": ["O -1.018 -3.742 -0.107", "Ge -0.485 -2.069 -0.204", "O 1.194 -1.881 -0.752", "O -1.673 -1.173 -1.170", "O -0.475 -1.219 1.336", "Si -1.352 -0.614 2.526", "F -0.541 0.136 3.666", "F -2.757 0.045 2.172", "F -1.861 -1.905 3.350", "F -0.729 1.424 1.483", "O 0.702 2.076 -2.288", "O -1.419 1.448 -0.805", "O 2.263 0.528 -0.817", "O 1.865 1.380 1.491", "H -0.354 -4.336 0.286", "H 1.432 -2.453 -1.504", "H -1.824 -1.532 -2.061", "H -1.100 1.459 0.235", "H 0.963 3.013 -2.283", "H 0.872 1.462 1.548", "H 0.606 1.836 -3.225", "H -1.587 0.489 -1.035", "H -0.648 1.740 -1.375", "H 1.868 -0.396 -0.832", "H 1.712 1.103 -1.432", "H 2.127 0.909 0.165", "H 2.220 2.272 1.634"], "intermediate 1": ["O -3.846 0.232 0.093", "Ge -2.151 -0.249 0.029", "O -1.958 -1.791 0.879", "O -1.553 -0.514 -1.640", "O -1.027 0.769 0.917", "Si -0.479 2.306 0.669", "F -0.981 3.553 1.579", "F -1.658 2.641 -0.489", "F 0.690 2.607 -0.443", "F 0.767 2.010 1.825", "O 2.504 0.547 -1.091", "O 2.170 -0.143 1.404", "O 0.743 -2.238 0.882", "O 0.880 -1.433 -1.601", "H -4.031 1.051 -0.398", "H -2.507 -2.511 0.524", "H -1.758 0.210 -2.258", "H 1.606 0.630 1.697", "H 3.351 0.668 -1.551", "H 2.043 1.409 -1.105", "H -0.236 -2.203 1.028", "H 1.574 -0.968 1.313", "H 2.459 0.093 0.461", "H 0.874 -1.870 -0.685", "H 1.054 -3.102 1.198", "H 1.523 -0.655 -1.522", "H -0.054 -1.047 -1.718"], "saddle 2": ["O -1.357 -1.084 -2.911", "Ge -0.838 -0.984 -1.227", "O 0.420 -2.164 -0.759", "O -2.101 -1.428 -0.056", "O -0.361 0.701 -0.925", "Si 0.885 1.555 -1.757", "F 2.427 2.127 -1.861", "F 0.212 2.026 -3.161", "F 1.463 0.066 -2.301", "F 0.479 2.887 -0.848", "O 2.105 0.888 0.703", "O -1.018 1.580 1.365", "O 1.274 -1.357 1.594", "O -1.143 -0.752 2.398", "H -1.654 -1.975 -3.161", "H 1.179 -2.139 -1.367", "H -2.957 -1.004 -0.234", "H 1.018 -1.806 0.726", "H 3.069 0.953 0.605", "H -0.783 1.284 0.396", "H -1.576 -0.989 3.234", "H -1.876 2.041 1.350", "H -1.122 0.714 1.907", "H 0.393 -1.162 2.050", "H 1.656 -0.444 1.300", "H 1.859 1.629 1.282", "H -1.654 -1.164 1.658"], "intermediate 2": ["O -0.197 -0.485 1.739", "Ge -1.255 0.576 0.720", "O -2.921 0.612 1.291", "O -0.633 2.237 0.744", "O -0.912 -0.023 -0.901", "Si -1.358 -1.648 -1.485", "F -2.335 -1.822 -0.102", "F -1.575 -3.263 -1.864", "F -0.222 -1.468 -2.702", "F -2.622 -1.112 -2.422", "O 0.969 1.077 -2.089", "O 1.977 2.100 0.077", "O 0.134 -2.302 -0.348", "O 2.320 0.072 1.565", "H -0.543 -0.680 2.628", "H -3.353 -0.247 1.138", "H -0.937 2.757 1.508", "H 0.117 -3.266 -0.217", "H 1.513 0.389 -2.515", "H 2.573 2.866 0.107", "H 1.512 1.498 -1.344", "H 1.085 2.394 0.398", "H 2.727 0.293 2.424", "H 1.344 -0.187 1.728", "H 0.156 -1.893 0.547", "H 2.292 0.930 0.982", "H 0.144 0.593 -1.610"], "saddle 3": ["O -1.767 0.370 -2.865", "Ge -1.457 -0.062 -1.190", "O -0.860 -1.737 -0.970", "O -3.027 0.203 -0.434", "O -0.227 0.922 -0.346", "Si 1.390 1.522 -0.892", "F 0.652 2.440 -2.068", "F 1.374 2.681 0.286", "F 2.905 1.916 -1.464", "F 2.095 0.338 0.122", "O 1.311 0.084 -2.216", "O -0.764 1.221 1.991", "O 0.932 -1.873 0.871", "O -0.302 -1.216 3.051", "H -1.012 0.209 -3.455", "H -1.537 -2.425 -1.089", "H -3.014 0.071 0.529", "H 0.205 -1.931 0.156", "H 1.462 0.354 -3.140", "H -0.469 1.086 0.818", "H -1.111 -1.725 3.230", "H -0.592 0.361 2.465", "H -0.194 1.892 2.404", "H 0.463 -1.679 1.755", "H 1.451 -1.050 0.640", "H 1.862 -0.701 -2.052", "H 0.229 -1.271 3.864"], "intermediate 3": ["O -0.745 -0.695 2.281", "Ge -1.307 0.546 1.156", "O -3.051 0.708 1.253", "O -0.367 2.011 1.523", "O -0.745 0.212 -0.535", "Si -1.185 -1.321 -1.535", "F -1.794 -1.891 -0.077", "F -1.445 -2.748 -2.334", "F -0.362 -0.622 -2.802", "F -2.639 -0.643 -1.967", "O 1.147 1.731 -1.566", "O 2.122 1.467 0.833", "O 0.491 -2.039 -0.970", "O 1.776 -1.073 1.164", "H -1.210 -1.541 2.153", "H -3.411 1.361 0.627", "H -0.606 2.432 2.367", "H 0.987 -1.659 -0.185", "H 0.920 2.637 -1.835", "H 1.275 1.801 1.263", "H 1.537 1.308 -2.349", "H 1.936 1.603 -0.152", "H 2.100 0.452 0.980", "H 2.481 -1.633 1.527", "H 1.139 -2.158 -1.684", "H 1.031 -1.094 1.808", "H -0.075 0.847 -0.945"], "saddle 4": ["O -0.950 -0.549 2.279", "Ge -1.496 0.915 1.428", "O -2.993 1.430 2.212", "O -0.151 2.080 1.586", "O -1.597 0.713 -0.326", "Si -0.849 -1.700 -1.950", "F -1.026 -2.558 -0.544", "F -0.553 -2.972 -2.903", "F -0.620 -0.541 -3.113", "F -2.461 -1.406 -1.974", "O 1.935 1.065 -1.845", "O 2.135 1.171 0.774", "O 0.679 -1.155 -1.284", "O 1.408 -1.288 1.175", "H -1.627 -1.246 2.321", "H -3.423 2.175 1.757", "H -0.084 2.479 2.471", "H 1.140 -0.322 -1.618", "H 2.748 0.999 -2.375", "H 1.277 1.617 1.095", "H 1.404 1.768 -2.256", "H 2.131 1.225 -0.235", "H 2.004 0.189 0.996", "H 1.915 -2.019 1.562", "H 0.957 -1.336 -0.319", "H 0.579 -1.171 1.707", "H -2.481 0.436 -0.621"], "the products' complex": ["O -1.871 0.511 1.319", "Ge -2.170 1.012 -0.375", "O -3.886 1.195 -0.739", "O -1.452 2.641 -0.515", "O -1.391 -0.019 -1.562", "Si 1.052 -2.977 -0.328", "F 1.211 -4.562 0.190", "F -0.246 -3.362 -1.229", "F 2.510 -3.029 -1.048", "F 0.894 -1.347 -0.871", "O 0.571 -0.014 2.032", "O 2.073 0.912 0.060", "O 0.877 -2.417 1.237", "O 1.021 2.950 -1.023", "H -2.448 -0.215 1.615", "H -4.348 0.343 -0.826", "H -1.788 3.288 0.130", "H 0.923 -3.091 1.934", "H -0.385 0.229 1.784", "H 1.174 0.488 1.405", "H 0.689 -1.000 1.761", "H 1.497 2.122 -0.620", "H 3.037 0.941 0.179", "H 0.012 2.847 -0.838", "H 1.874 0.094 -0.446", "H 1.156 2.942 -1.989", "H -0.586 -0.479 -1.237"]}, "run_times": ["search by a learned potential (OrbMol-v2) plus a model of solvation (27 atoms): 542 s on 32 vCPUs (AMD EPYC).", "convergence of saddles, with the descents to their ends, by B3LYP-D4 in C-PCM water, in PySCF, 6 runs (27 atoms): 692 to 911 s each on 16 vCPUs (AMD EPYC, Intel Xeon).", "relaxation of the lowest candidates by B3LYP-D4 in C-PCM water, in PySCF, 7 runs (27 atoms): 82 to 790 s each on 16 vCPUs (AMD EPYC, Intel Xeon).", "vibrations by B3LYP-D4 in C-PCM water, in PySCF, 9 runs (27 atoms): 585 to 1,121 s each on 32 vCPUs (AMD EPYC, Intel Xeon).", "def2-TZVPD single points in PySCF, in four functionals in SMD water, and in ωB97M-V also in C-PCM and a vacuum, 11 runs (27 atoms): 646 to 1,107 s each on 8 vCPUs (AMD EPYC, Intel Xeon).", "search by a learned potential (OrbMol-v2) plus a model of solvation, 3 runs (12 to 15 atoms): 102 to 392 s each on 16 vCPUs (AMD EPYC, Intel Xeon).", "relaxation of the lowest candidates by B3LYP-D4 in C-PCM water, in PySCF (12 atoms): 245 s on 8 vCPUs (AMD EPYC).", "vibrations by B3LYP-D4 in C-PCM water, in PySCF (12 atoms): 123 s on 16 vCPUs (AMD EPYC).", "relaxation of the lowest candidates by B3LYP-D4 in C-PCM water, in PySCF, 8 runs (2 to 15 atoms): 12 to 165 s each on 4 vCPUs (AMD EPYC, Intel Xeon).", "vibrations by B3LYP-D4 in C-PCM water, in PySCF, 4 runs (2 to 15 atoms): 7 to 311 s each on 4 vCPUs (AMD EPYC).", "search by a learned potential (OrbMol-v2) plus a model of solvation, 3 runs (2 to 9 atoms): 11 to 198 s each on 4 vCPUs (AMD EPYC, Intel Xeon).", "def2-TZVPD single points in PySCF, in four functionals in SMD water, and in ωB97M-V also in C-PCM and a vacuum, 5 runs (2 to 15 atoms): 11 to 224 s each on 4 vCPUs (AMD EPYC, Intel Xeon)."]}